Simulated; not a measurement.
{"formula": "Sr2V3O8", "space_group": "C2/m", "property": "surface energy and band edges", "of": {"face": "(3 1 -1)", "termination": "O, with O at 0.14 Å and V at 0.45 Å beneath it as cut"}, "method": {"name": "r²SCAN+U (U = 1 eV on V) on a slab, with HSE06 for the band edges that are marked so", "program": "dft", "known_error": "Magnets with a gap are untested, and on ten faces of other crystals ionisation energies were on average 0.8 eV too low in r²SCAN and 0.4 eV off in HSE06, and up to 1.7 and 1.1 too low. No slab in those tests had a U."}, "notes": ["The slab was started in the crystal's magnetic order, and no other was tried at the face.", "The band edges are the crystal's own, and leave out the face's states in the gap.", "The moments are sizes, for each element's outermost atoms, however deep those lie. Each is within a sphere whose radius is about 0.4 of its atom's shortest bond, so a change in that bond at the face changes the value by that alone.", "The cut breaks 7.3 Sr–O (2.44 to 2.59 Å) and 7.3 V–O (1.98 to 2.22 Å) bonds per nm², for the two new faces together.", "The slab is bare and stoichiometric. A learned potential (PET-OMat) chose its cut and starting positions, from which r²SCAN+U relaxed it, with its middle held. A reconstruction may have been missed.", "The remaining notes are on the crystal's structure and ground state.", "r²SCAN+U can choose the wrong magnetic order, or give one to a crystal that really has none.", "A U can give moments to a compound with one d electron that really has none, as it does the metal SrVO₃, and VO₂, whose ions really pair."], "caution": "Some of these results are doubtful; see the notes after them.", "values": {"surface_energy_J_per_m2": 0.51, "ionisation_energy_eV": 4.71, "electron_affinity_eV": 3.55, "ionisation_energy_hse06_eV": 5.74, "electron_affinity_hse06_eV": 3.1, "gap_at_face_eV": 0.99, "filled_surface_states_above_valence_top_eV": 0.17, "tensile_surface_stress_averaged_over_directions_N_per_m": 0.4, "outer_atoms_move_out_from_slab_middle_A": {"O": 0.06}, "moment_within_spheres_of_topmost_atoms_μB": {"V": 0.72}, "their_moment_within_spheres_in_the_crystal_μB": {"V": 0.81}}, "structure": {"cell": {"a": 11.706, "b": 6.298, "c": 4.934, "beta": 110.93}, "sites": [["Sr", "4i", 0.2774, 0, 0.8377], ["V", "2a", 0, 0, 0], ["V", "4h", 0, 0.2707, 0.5], ["O", "4i", 0.096, 0, 0.3867], ["O", "4i", 0.3999, 0, 0.5292], ["O", "8j", 0.0959, 0.2153, 0.8792]], "relaxed_in": "r²SCAN+U (U = 1 eV on V)", "starting_structure": "a guess, made by putting other elements into another crystal's structure, and relaxing or resizing it with learned potentials", "slab": {"atoms": 78, "thickness_A": 18.5, "surface_cell": {"a": 6.92, "b": 8.0, "gamma": 84.0}}}, "ground_state": {"method": "r²SCAN+U", "program": "dft", "energy_above_hull_meV_per_atom": 71, "magnetic_order": "ferromagnetic", "kind_of_order_is_decided_in_this_method": false}, "notes_on_the_results": {"notes": ["Relaxing moves O atoms by up to 1.1 Å, so the values are of a face that has rearranged, and may no longer end as it was cut.", "In HSE06 the crystal and the slab may have their open shells in different states, so its band edges are less sure.", "In the slab's middle, the orbitals that have a U started from the crystal's own filling. Near its faces they went on from a thinner slab's, which had started from that too. The free atoms were slightly shaken. Some or all of the outer V ions ended in another filling than the crystal's. The outer ions' other fillings weren't searched, and one may lie lower.", "The remaining notes are on the crystal's structure and ground state.", "The magnetic order is undecided, since the lowest states are too close to rank with confidence.", "The gap depends on the order: in r²SCAN+U and on the same k-points, another state, with opposed spins and no net moment, has a gap that is 0.06 eV wider."]}, "run_times": {"this_property": ["The learned potential PET-OMat, first guess at the structure, which DFT may not use (13 atoms): 9 s on 4 vCPUs (Intel Xeon).", "The learned potential PET-OMat, screening and relaxations of candidate slabs, 3 runs (at most 96 atoms): from 40 s (1 face) to 4.6 min (15 faces) on 16 vCPUs, summing to 6.1 min.", "r²SCAN+U relaxation in a fixed cell, 10 runs (spin-polarised): from 26 s (13 atoms, 100 k-points, 6 steps) to 3.7 min (78 atoms, 6 k-points, cell with vacuum, 7 steps) on 16 vCPUs (Intel Xeon), summing to 14 min.", "r²SCAN+U single point, 4 runs (spin-polarised): from 14 s (13 atoms, 100 k-points) to 50 s (26 atoms, 6 k-points, cell with vacuum) on 4 vCPUs, summing to 2.4 min.", "r²SCAN+U single point, 9 runs (spin-polarised): from 16 s (13 atoms, 210 k-points) to 2.7 min (78 atoms, 9 k-points, cell with vacuum) on 16 vCPUs, summing to 9.4 min.", "r²SCAN+U single point with band energies, 3 runs (spin-polarised, cell with vacuum): from 2.2 min (39 atoms, 20 k-points, bands at 29 k-points) to 8.0 min (39 atoms, 30 k-points, bands at 29 k-points) on 16 vCPUs (Intel Xeon), summing to 15 min.", "r²SCAN+U single point with band energies (13 atoms, 48 k-points, bands at 1 k-point, spin-polarised): 22 s on 4 vCPUs (Intel Xeon).", "HSE06 single point with band energies (13 atoms, 48 k-points, bands at 3 k-points, spin-polarised): 38 s on 16 vCPUs (AMD EPYC).", "HSE06 single point, 3 runs (spin-polarised, cell with vacuum): from 16 min (26 atoms, 12 k-points) to 68 min (52 atoms, 4 k-points) on 16 vCPUs (Intel Xeon), summing to 1.7 h.", "Together these used 40 vCPU-hours.", "These runs were for 3 cuts of its faces together."]}}